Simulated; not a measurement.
{"formula": "RbKSiTeS2", "space_group": "C2/m", "property": "electric field gradients and quadrupole couplings", "method": {"name": "r²SCAN+rVV10", "program": "dft", "known_error": "In our tests on 74 crystals, 83 quadrupole couplings of various elements lay typically 10% from the measured ones, and within 25% four times in five, though small ones can be far off."}, "notes": ["The gradients are for atoms at rest. Vzz is the tensor's principal value of largest size. A coupling is the size of eQVzz/h, for the isotope's tabulated quadrupole moment Q (Stone, IAEA, INDC(NDS)-0833, 2021). A site's number counts its element's sites in the structure's order.", "Spin–orbit coupling is left out, which can move the gradients at and beside Te. In our tests it moved some heavy elements' by next to nothing, and Bi's in Bi₂Se₃ by over half.", "The remaining notes are on the crystal's structure and ground state.", "The gap in r²SCAN+rVV10 is typically 20 to 30% too narrow, by our tests."], "caution": "Some of these results are doubtful; see the notes after them.", "values": {"sites": {"Rb": {"Vzz_1e21_V_per_m2": -3.34, "asymmetry": 0.99, "isotope": "87Rb", "quadrupole_coupling_size_MHz": 10.8, "highest_NQR_line_MHz": 6.22}, "K": {"Vzz_1e21_V_per_m2": -1.05, "asymmetry": 0.61, "Vzz_axis": "at 34° to its shortest bond (to S)", "isotope": "39K", "quadrupole_coupling_size_MHz": 1.53, "highest_NQR_line_MHz": 0.809}, "Si": {"Vzz_1e21_V_per_m2": -3.13, "asymmetry": 0.66}, "Te": {"Vzz_1e21_V_per_m2": 51.0, "asymmetry": 0.1}, "S1": {"Vzz_1e21_V_per_m2": -12.4, "asymmetry": 0.55, "isotope": "33S", "quadrupole_coupling_size_MHz": 20.8, "highest_NQR_line_MHz": 10.9}, "S2": {"Vzz_1e21_V_per_m2": 11.7, "asymmetry": 0.24, "isotope": "33S", "quadrupole_coupling_size_MHz": 19.6, "highest_NQR_line_MHz": 9.92}}}, "structure": {"cell": {"a": 14.197, "b": 7.051, "c": 9.83, "beta": 127.95}, "sites": [["Rb", "4i", 0.167, 0, 0.7817], ["K", "4i", 0.4067, 0, 0.6541], ["Si", "4i", 0.1139, 0, 0.1797], ["Te", "4i", 0.3094, 0, 0.2386], ["S", "4g", 0, 0.2297, 0], ["S", "4i", 0.1219, 0, 0.3969]], "relaxed_in": "r²SCAN+rVV10", "starting_structure": "a calculated one from the Open Quantum Materials Database"}, "ground_state": {"method": "r²SCAN+rVV10", "program": "dft", "energy_above_hull_meV_per_atom": 27, "magnetic_order": "none"}, "notes_on_the_results": {"notes": ["Where the asymmetry is near 1, Vzz's sign and axis say little."]}, "run_times": {"this_property": ["r²SCAN+rVV10 single point with electric field gradients (12 atoms, 108 k-points): 10 s on 16 vCPUs (Intel Xeon)."]}}